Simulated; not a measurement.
{"formula": "La4Bi2S9", "space_group": "Pnma", "property": "point defect", "of": {"defect": "S on Bi's site", "site": ["Bi", "4c", 0.0606, 0.25, 0.5742]}, "method": {"name": "HSE06 supercell at one k-point, with the atoms held where r²SCAN+rVV10 left them after a search in PBEsol, and corrected for its size", "program": "VASP 6.6.1, with our DFT code for the band gap and the permittivities, and pydefect 0.10.1 for the correction"}, "notes": ["Charges from +1 to −1 were calculated, in a supercell of 180 atoms whose images lie 12.1 Å apart. There, at one mean-value k-point, away from Γ, VASP relaxed 13 defect structures with PBEsol, and then, with r²SCAN+rVV10, the best at each charge that the defect held. A relaxation stops, often at its first step in the second functional, once it is predicted to gain under 4 meV more in the first or 8 meV in the second, and that gain is counted. One that runs out of steps may have up to 50 meV left. The size correction (after Kumagai and Oba) uses a static permittivity of 23 to 30 by axis. Of two sites it is on the one that is lowest at a charge of +1, by 0.50 eV in PBEsol. Its other charges were started only there, and on another site its levels may differ.", "Only the nearest neighbours are listed, so longer bonds may be left out."], "caution": "Some of these results are doubtful; see the notes after them.", "values": {"host_band_gap_eV": 1.71, "stable_charges": [1, -1], "transition_levels": [{"charges": "+1/-1", "above_valence_band_eV": 0.71, "below_conduction_band_eV": 0.99}]}, "structure": {"cell": {"a": 28.467, "b": 4.025, "c": 12.907}, "sites": [["La", "4c", 0.0509, 0.25, 0.2444], ["La", "4c", 0.1866, 0.25, 0.1124], ["La", "4c", 0.3075, 0.25, 0.9319], ["La", "4c", 0.3206, 0.25, 0.2674], ["Bi", "4c", 0.0606, 0.25, 0.5742], ["Bi", "4c", 0.4344, 0.25, 0.4445], ["S", "4c", 0.1341, 0.25, 0.9013], ["S", "4c", 0.1453, 0.25, 0.322], ["S", "4c", 0.1574, 0.25, 0.598], ["S", "4c", 0.2558, 0.25, 0.7358], ["S", "4c", 0.2687, 0.25, 0.469], ["S", "4c", 0.3881, 0.25, 0.6286], ["S", "4c", 0.4396, 0.25, 0.2115], ["S", "4c", 0.4602, 0.25, 0.9049], ["S", "4c", 0.4987, 0.25, 0.6119]], "relaxed_in": "r²SCAN+rVV10", "starting_structure": "a calculated one from the Materials Project"}, "ground_state": {"method": "r²SCAN+rVV10", "program": "our DFT code", "energy_above_hull_meV_per_atom": 13, "magnetic_order": "none"}, "notes_on_the_results": {"notes": ["VASP then ran HSE06 on four of the defect's structures and on the perfect cell, with the atoms held. Those are the states that were stable in r²SCAN or might become so, and the hybrid hasn't tested any other charge. The valence-band top is the perfect cell's highest level, moved by r²SCAN's step from its k-point to the true top, and the gap of 1.7 eV is HSE06's by our DFT code. These values leave out spin–orbit coupling, which narrows the ground state's gap by 0.03 eV.", "As the Fermi level rises through the gap, the defect's charge goes from +1 to −1. (+1/−1) lies 0.71 eV above the valence-band top and 0.99 eV below the conduction-band bottom. It takes more than one electron at once (negative U), and there the charge 0 lies 0.23 eV higher.", "Counting from the valence-band top, the study from r²SCAN+rVV10's energies, in the same gap, has (+1/−1) at 0.69 eV.", "At a charge of +1, it has 3 S at 2.07 to 2.14 Å, where Bi had 6 S at 2.68 to 3.03 Å (of which 3 S are now 3.48 to 3.60 Å away), and lies 0.8 Å off the site. At a charge of −1, it has 3 S at 2.09 to 3.07 Å, where Bi had 6 S at 2.68 to 3.03 Å (of which 3 S are now 3.50 to 4.33 Å away), and lies 1.4 Å off the site.", "Much of the conduction-band bottom lies on La, whose 4f levels r²SCAN+rVV10 misplaces, so the defect's levels are less sure than usual.", "The remaining notes are on the crystal's structure and ground state.", "Spin–orbit coupling narrows the gap in r²SCAN+rVV10 little, if at all. In our tests on such compounds of Pb, Bi or Po, that gap was typically 20 to 30% narrower than HSE06's, which may itself be too wide."], "on_the_method": {"known_error": "This sort of defect wasn't checked systematically, but donors' levels deeper than 0.1 eV were 0.3 eV from measured ones on average, and anion vacancies' 0.5 eV."}}, "run_times": {"this_property": ["Our DFT code, r²SCAN single point, 2 runs (60 atoms): 23 s (10 k-points) and 47 s (28 k-points) on 16 vCPUs (AMD EPYC).", "Our DFT code, r²SCAN single point with band energies, 2 runs (60 atoms, 10 k-points): 35 s (bands at 9 k-points) and 99 s (bands at 40 k-points) on 16 vCPUs (AMD EPYC).", "Our DFT code, HSE06 single point (60 atoms, 6 k-points): 12 min on 32 vCPUs (AMD EPYC).", "Our DFT code, r²SCAN single point with band energies (60 atoms, 21 k-points, bands at 4 k-points): 21 s on 16 vCPUs (AMD EPYC).", "Our DFT code, r²SCAN DFPT Γ-point phonons, permittivity and Born charges with their ground state (60 atoms, 16 k-points, further k-points of its own for the field's response): 15 min on 16 vCPUs (AMD EPYC).", "pydefect, finite-size charge corrections, 21 runs: 2 to 14 s each on 4 vCPUs, summing to 82 s.", "Its runs, timed or not, include those on the perfect crystal, and the semilocal search for the defect's structures."]}}